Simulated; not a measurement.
{"formula": "AgGaGeO4", "space_group": "I-4", "property": "dielectric response", "method": {"name": "r²SCAN perturbation theory, at 0 K", "program": "dft", "known_error": "In our tests against measurements, in r²SCAN, electronic permittivities under 5, in transition metals' compounds, were typically 10% off (4 crystals), and static ones under 20 were 4% off (85, mostly measured at room temperature)."}, "notes": ["The indices and the reflectance, at normal incidence, hold well below the gap and above the vibrations, and the polarisability is by Clausius and Mossotti's relation. A single permittivity is a mean over directions, and the single index and the reflectance follow from the mean electronic permittivity. The principal indices are listed lowest first, and the birefringence is their spread.", "Tensors have x along a and y in the plane of a and b, and a Born tensor is that of the atom at its site's listed position, with a row for each direction of the field.", "The listed frequencies are harmonic, at Γ and transverse, with each degenerate set given once. Stability away from Γ wasn't calculated.", "The static permittivity is for a cell that keeps its shape, so it leaves out any part from a piezoelectric strain.", "The remaining notes are on the crystal's structure and ground state.", "r²SCAN puts Cu's and Ag's filled d levels too high, so such a compound's gap is typically 0.8 to 1.5 eV too narrow, and can close."], "structure": {"cell": {"a": 5.148, "c": 7.786}, "sites": [["Ag", "2a", 0, 0, 0], ["Ga", "2b", 0, 0, 0.5], ["Ge", "2c", 0, 0.5, 0.25], ["O", "8g", 0.1525, 0.2603, 0.3738]], "relaxed_in": "r²SCAN", "starting_structure": "a calculated one from the Alexandria database"}, "values": {"static_permittivity": 7.33, "electronic_permittivity": 3.36, "ionic_permittivity": 3.97, "refractive_index": 1.83, "principal_refractive_indices": [1.817, 1.839, 1.839], "birefringence": 0.022, "reflectance_below_the_gap": 0.086, "electronic_polarisability_Å3_per_formula_unit": 10.8, "static_permittivity_tensor": [[6.69, 0, 0], [0, 6.69, 0], [0, 0, 8.61]], "electronic_permittivity_tensor": [[3.38, 0, 0], [0, 3.38, 0], [0, 0, 3.3]], "born_charges_e": [{"site": "Ag", "mean": 1.29, "tensor": [[1.38, 0.14, 0], [-0.14, 1.38, 0], [0, 0, 1.12]]}, {"site": "Ga", "mean": 2.91, "tensor": [[2.98, -0.34, 0], [0.34, 2.98, 0], [0, 0, 2.76]]}, {"site": "Ge", "mean": 3.27, "tensor": [[3.12, 0.25, 0], [-0.25, 3.12, 0], [0, 0, 3.56]]}, {"site": "O", "mean": -1.87, "tensor": [[-1.56, -0.16, -0.25], [-0.14, -2.18, 0.66], [-0.23, 0.64, -1.86]]}], "infrared_active_frequencies_cm-1": [68, 90, 183, 262, 276, 289, 498, 501, 764, 790], "permittivity_that_each_adds": [0.49, 0.62, 0.16, 0.97, 0.46, 0.09, 0.0, 0.67, 0.22, 0.29], "other_optical_frequencies_cm-1": [277, 434, 846], "highest_polar_longitudinal_frequency_cm-1": 850}, "ground_state": {"method": "r²SCAN", "program": "dft", "energy_above_hull_meV_per_atom": 67, "magnetic_order": "none"}, "notes_on_the_results": {"notes": ["Of the 3.97 that the ions add to the mean permittivity, 0.97 comes from the vibration at 262 cm⁻¹ (kinetic energy 68% O and 32% Ga), 0.67 from that at 501 cm⁻¹ (66% O, 17% Ga and 17% Ge) and 0.62 from that at 90 cm⁻¹ (53% Ag, 26% O and 16% Ge). The lowest vibration that adds 0.1 or more is at 68 cm⁻¹ (65% Ag and 16% Ga), and adds 0.49. The polar vibrations' mean frequency, weighted by what each adds and taken over inverse squares, is 137 cm⁻¹.", "The lowest optical vibration's kinetic energy is 65% Ag and 16% Ga, and the highest one's 100% O."]}, "run_times": {"this_property": ["r²SCAN DFPT Γ-point phonons, permittivity and Born charges with their ground state (7 atoms, 144 k-points, further k-points of its own for the field's response): 17 s on 16 vCPUs (AMD EPYC)."]}}